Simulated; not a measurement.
{"formula": "K2ZnSe2", "space_group": "Ibam", "property": "spin–orbit splittings at the band edges", "method": {"name": "r²SCAN with spin–orbit coupling", "program": "dft", "known_error": "In our tests on 11 semiconductors with no atom heavier than tellurium, r²SCAN's split-off energies were typically 5% under the measured ones (in Carrier and Wei, arXiv:cond-mat/0403409), while its gaps are usually too narrow, and its spin splittings have had only one test against measurement (Sakano et al., arXiv:1205.3005)."}, "notes": ["The bands, and so the gap, were made self-consistent with spin–orbit coupling, with no atom moved.", "The crystal has an inversion, which with time reversal keeps every level twofold, so no band's spins are split.", "The remaining notes are on the crystal's structure and ground state.", "The gap in r²SCAN+rVV10 is typically 20 to 30% too narrow, by our tests."], "caution": "Some of these results are doubtful; see the notes after them.", "values": {"r²SCAN_gap_without_the_coupling_eV": 2.88, "r²SCAN_gap_with_the_coupling_eV": 2.77, "valence_top_at": "Γ", "conduction_bottom_at": "Γ", "valence_spin_splitting_meV": 0, "valence_spin_splitting_coefficient_α_eV_Å": 0, "conduction_spin_splitting_meV": 0, "conduction_spin_splitting_coefficient_α_eV_Å": 0}, "measured": ["Measured: band gap 3.4 eV (powder, diffuse reflectance)."], "structure": {"cell": {"a": 6.851, "b": 13.095, "c": 6.401}, "sites": [["K", "8j", 0.174, 0.356, 0], ["Zn", "4a", 0, 0, 0.25], ["Se", "8j", 0.1924, 0.105, 0]], "relaxed_in": "r²SCAN+rVV10", "starting_structure": "a calculated one from the Materials Project"}, "ground_state": {"method": "r²SCAN+rVV10", "program": "dft", "energy_above_hull_meV_per_atom": 0, "magnetic_order": "none"}, "notes_on_the_results": {"notes": ["Without the coupling, the valence edge at Γ has three levels within 80 meV. With it, the second pair of levels there lies 43 meV lower than the first, and the third 366 meV lower. The closest fit to one threefold level has a split-off energy of 337 meV. That doesn't count as a value, since without the coupling another level lies only 261 meV beyond them, and may be among those pairs.", "Without the coupling, the conduction edge isn't a threefold level that lies clear of the other bands, so it gets no split-off energy."]}, "run_times": {"this_property": ["r²SCAN single point, 2 runs (10 atoms): 10 s (128 k-points) and 11 s (32 k-points) on 4 vCPUs (Intel Xeon).", "r²SCAN single point with band energies, 2 runs (10 atoms, 32 k-points): 12 s (bands at 4 k-points) and 13 s (bands at 60 k-points) on 4 vCPUs (Intel Xeon).", "r²SCAN+SOC single point with band energies (10 atoms, 32 k-points, with a search for the band edges over many further k-points): 7 s on 16 vCPUs (AMD EPYC).", "Together these used 4.9 vCPU-minutes."]}}